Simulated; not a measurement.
{"series": "The resistivity of foreign atoms on the Ir site of Ir", "what_changes": "the foreign element", "about": "These values are gathered from the members' own records, and the series may have further members that aren't given here. A pair of members is compared in the methods that have both. The methods disagree on it if two put it in opposite orders, each by more than any stated margin, and it's otherwise too close to tell if one is within that margin. Signs are counted likewise. A percentage is null where the mean size is within the margin. Agreement between methods doesn't show that they're right.", "quantities": [{"quantity": "the added resistivity in the dilute limit, in µΩ·cm per at.%, as a mean over directions", "methods_and_checks": ["The cold residual resistivity of a lone relaxed defect, by plane-wave PAW DFT, with no spin–orbit coupling. This method passed its lab check on elemental metals. The main method differed from the measured residual resistivities of 67 solutes and vacancies, in 12 elemental metals, by 30% on average, where our limit for passing is 35%. The 6 vacancies were off by a factor of 1.6 on average (5 too high), and the 12 solutes in cobalt by a factor of 1.6 on average (11 too low). The worst was a magnetic solute, too low by a factor of 4.9 in r²SCAN, but within a quarter in three other functionals. The main method differed from 6 less certain values, among them Ru's only two, by a factor of 2.3 on average. We found no measurement for Rh, Ir or a compound."], "members": [{"member": "H bound to a vacancy on the Ir site", "r²SCAN": 4.29, "PBEsol": 4.23, "RPBE": 4.28, "LAK": 4.45}, {"member": "Li", "note": "Spin–orbit coupling, which these values lack, raises the small cell's by 16%.", "r²SCAN": 4.03, "PBEsol": 3.99, "RPBE": 4.03, "LAK": 4.15}, {"member": "Be", "note": "Spin–orbit coupling, which these values lack, raises the small cell's by 16%.", "r²SCAN": 4.01, "PBEsol": 3.97, "RPBE": 4.01, "LAK": 4.12}, {"member": "B bound to a vacancy on the Ir site", "r²SCAN": 4.54, "PBEsol": 4.49, "RPBE": 4.55, "LAK": 4.71}, {"member": "C bound to a vacancy on the Ir site", "r²SCAN": 5.36, "PBEsol": 5.32, "RPBE": 5.38, "LAK": 5.56}, {"member": "N bound to a vacancy on the Ir site", "note": "The small cell's value is 16% higher, so the large one's may not have converged.", "r²SCAN": 4.84, "PBEsol": 4.77, "RPBE": 4.8, "LAK": 5.03}, {"member": "O bound to a vacancy on the Ir site", "note": "Its r²SCAN energy of formation is about 0.3 eV higher than in the small cell, and so may not have converged.", "r²SCAN": 5.18, "PBEsol": 5.1, "RPBE": 5.16, "LAK": 5.39}, {"member": "F", "note": "Its r²SCAN energy of formation is about 0.4 eV higher than in the small cell, and so may not have converged.", "r²SCAN": 4.87, "PBEsol": 4.81, "RPBE": 4.85, "LAK": 5.06}, {"member": "Mg", "note": "Spin–orbit coupling, which these values lack, raises the small cell's by 16%.", "r²SCAN": 3.83, "PBEsol": 3.8, "RPBE": 3.84, "LAK": 3.93}, {"member": "Al", "note": "Spin–orbit coupling, which these values lack, raises the small cell's by 15%.", "r²SCAN": 3.83, "PBEsol": 3.79, "RPBE": 3.83, "LAK": 3.92}, {"member": "Si", "r²SCAN": 3.99, "PBEsol": 3.95, "RPBE": 4.0, "LAK": 4.11}, {"member": "P", "note": "Spin–orbit coupling, which these values lack, raises the small cell's by 15%.", "r²SCAN": 4.87, "PBEsol": 4.82, "RPBE": 4.99, "LAK": 5.08}, {"member": "S", "r²SCAN": 4.94, "PBEsol": 4.87, "RPBE": 4.9, "LAK": 5.08}, {"member": "Cl", "note": "Its r²SCAN energy of formation is about 0.3 eV higher than in the small cell, and so may not have converged.", "r²SCAN": 5.2, "PBEsol": 5.13, "RPBE": 5.17, "LAK": 5.38}, {"member": "Ar", "note": "Its r²SCAN energy of formation is about 0.4 eV higher than in the small cell, and so may not have converged.", "r²SCAN": 5.27, "PBEsol": 5.26, "RPBE": 5.26, "LAK": 5.44}, {"member": "Ca", "note": "Spin–orbit coupling, which these values lack, raises the small cell's by 15%.", "r²SCAN": 3.95, "PBEsol": 3.88, "RPBE": 3.93, "LAK": 4.11}, {"member": "Sc", "note": "Spin–orbit coupling, which these values lack, raises the small cell's by 19%.", "r²SCAN": 3.33, "PBEsol": 3.25, "RPBE": 3.31, "LAK": 3.48}, {"member": "Ti", "note": "Spin–orbit coupling, which these values lack, raises the small cell's by 22%.", "r²SCAN": 2.85, "PBEsol": 2.75, "RPBE": 2.82, "LAK": 3.01}, {"member": "V", "note": "Spin–orbit coupling, which these values lack, raises the small cell's by 25%.", "r²SCAN": 2.28, "PBEsol": 2.17, "RPBE": 2.24, "LAK": 2.44}, {"member": "Cr", "note": "Spin–orbit coupling, which these values lack, raises the small cell's by 25%. It has a moment only in r²SCAN and RPBE, and r²SCAN tends to overstate metals' moments.", "r²SCAN": 1.59, "PBEsol": 1.26, "RPBE": 1.39}, {"member": "Mn", "note": "Spin–orbit coupling, which these values lack, raises the small cell's by 18%. The functionals differ widely here. A magnetic defect's scattering depends on how near each puts its spin-split levels to the Fermi level, so the first one's value is no surer than the others'.", "r²SCAN": 2.77, "PBEsol": 1.57, "RPBE": 2.12}, {"member": "Fe", "note": "Spin–orbit coupling, which these values lack, raises the small cell's by 18%. The functionals differ widely here. A magnetic defect's scattering depends on how near each puts its spin-split levels to the Fermi level, so the first one's value is no surer than the others'.", "r²SCAN": 3.09, "PBEsol": 2.1, "RPBE": 2.63}, {"member": "Co", "r²SCAN": 2.16, "PBEsol": 1.2, "RPBE": 1.67}, {"member": "Cu", "r²SCAN": 3.64, "PBEsol": 3.55, "RPBE": 3.6, "LAK": 3.8}, {"member": "Zn", "r²SCAN": 3.93, "PBEsol": 3.9, "RPBE": 3.93, "LAK": 4.03}, {"member": "Ga", "r²SCAN": 3.94, "PBEsol": 3.91, "RPBE": 3.94, "LAK": 4.03}, {"member": "Ge", "r²SCAN": 4.07, "PBEsol": 4.04, "RPBE": 4.08, "LAK": 4.16}, {"member": "As", "note": "Spin–orbit coupling, which these values lack, raises the small cell's by 16%.", "r²SCAN": 4.78, "PBEsol": 4.82, "RPBE": 4.98, "LAK": 4.81}, {"member": "Se", "r²SCAN": 5.18, "PBEsol": 5.07, "RPBE": 5.09, "LAK": 5.33}, {"member": "Br", "r²SCAN": 5.31, "PBEsol": 5.24, "RPBE": 5.3, "LAK": 5.48}, {"member": "Y", "note": "Its r²SCAN energy of formation is about 0.3 eV lower than in the small cell, and so may not have converged. Spin–orbit coupling, which these values lack, raises the small cell's by 16%.", "r²SCAN": 3.73, "PBEsol": 3.64, "RPBE": 3.69, "LAK": 3.9}, {"member": "Nb", "note": "Spin–orbit coupling, which these values lack, raises the small cell's by 23%.", "r²SCAN": 2.53, "PBEsol": 2.4, "RPBE": 2.47, "LAK": 2.69}, {"member": "Mo", "note": "Spin–orbit coupling, which these values lack, raises the small cell's by 25%.", "r²SCAN": 1.86, "PBEsol": 1.74, "RPBE": 1.81, "LAK": 2.01}, {"member": "Ru", "note": "Spin–orbit coupling, which these values lack, raises the small cell's by 55%.", "r²SCAN": 0.152, "PBEsol": 0.142, "RPBE": 0.148, "LAK": 0.155}, {"member": "Rh", "note": "Spin–orbit coupling, which these values lack, raises the small cell's by 60%.", "r²SCAN": 0.181, "PBEsol": 0.169, "RPBE": 0.176, "LAK": 0.227}, {"member": "Pd", "note": "Spin–orbit coupling, which these values lack, raises the small cell's by 18%.", "r²SCAN": 1.55, "PBEsol": 1.45, "RPBE": 1.51, "LAK": 1.76}, {"member": "Ag", "note": "Its r²SCAN energy of formation is about 0.3 eV higher than in the small cell, and so may not have converged.", "r²SCAN": 3.33, "PBEsol": 3.21, "RPBE": 3.31, "LAK": 3.57}, {"member": "Cd", "r²SCAN": 3.99, "PBEsol": 3.94, "RPBE": 3.99, "LAK": 4.13}, {"member": "In", "r²SCAN": 4.08, "PBEsol": 4.06, "RPBE": 4.08, "LAK": 4.18}, {"member": "Sn", "r²SCAN": 4.12, "PBEsol": 4.1, "RPBE": 4.13, "LAK": 4.22}, {"member": "Sb", "r²SCAN": 4.25, "PBEsol": 4.23, "RPBE": 4.27, "LAK": 4.34}, {"member": "Te", "note": "Spin–orbit coupling, which these values lack, raises the small cell's by 16%.", "r²SCAN": 4.76, "PBEsol": 4.8, "RPBE": 4.96, "LAK": 4.81}, {"member": "I", "r²SCAN": 5.65, "PBEsol": 5.53, "RPBE": 5.55, "LAK": 5.85}, {"member": "La", "note": "Its r²SCAN energy of formation is about 0.3 eV lower than in the small cell, and so may not have converged.", "r²SCAN": 4.55, "PBEsol": 4.52, "RPBE": 4.49, "LAK": 4.7}, {"member": "Hf", "note": "Its r²SCAN energy of formation is about 0.3 eV lower than in the small cell, and so may not have converged. Spin–orbit coupling, which these values lack, raises the small cell's by 20%.", "r²SCAN": 3.08, "PBEsol": 2.97, "RPBE": 3.04, "LAK": 3.25}, {"member": "Ta", "note": "Spin–orbit coupling, which these values lack, raises the small cell's by 24%.", "r²SCAN": 2.65, "PBEsol": 2.53, "RPBE": 2.61, "LAK": 2.84}, {"member": "W", "note": "Spin–orbit coupling, which these values lack, raises the small cell's by 26%.", "r²SCAN": 2.14, "PBEsol": 2.01, "RPBE": 2.09, "LAK": 2.34}, {"member": "Re", "note": "Spin–orbit coupling, which these values lack, raises the small cell's by 25%.", "r²SCAN": 1.38, "PBEsol": 1.29, "RPBE": 1.35, "LAK": 1.54}, {"member": "Os", "note": "Spin–orbit coupling, which these values lack, raises the small cell's by 23%.", "r²SCAN": 0.481, "PBEsol": 0.448, "RPBE": 0.472, "LAK": 0.542}, {"member": "Pt", "note": "Spin–orbit coupling, which these values lack, raises the small cell's by 19%.", "r²SCAN": 0.685, "PBEsol": 0.646, "RPBE": 0.682, "LAK": 0.766}, {"member": "Au", "note": "Its r²SCAN energy of formation is about 0.3 eV higher than in the small cell, and so may not have converged. Spin–orbit coupling, which these values lack, raises the small cell's by 16%.", "r²SCAN": 2.46, "PBEsol": 2.36, "RPBE": 2.47, "LAK": 2.68}, {"member": "Pb", "r²SCAN": 4.33, "PBEsol": 4.3, "RPBE": 4.34, "LAK": 4.45}, {"member": "Bi", "r²SCAN": 4.6, "PBEsol": 4.58, "RPBE": 4.67, "LAK": 4.75}], "agreement": {"margin": 0.1, "PBEsol against r²SCAN": {"on_each_member's_sign": {"agree": 53, "disagree": 0}, "on_each_pair's_order": {"agree": 1283, "disagree": 12, "too_close_to_tell": 83}, "mean_difference": -0.12, "mean_absolute_difference_as_percent_of_the_mean_size": 3.5, "mean_absolute_difference_in_changes_between_members_as_percent_of_their_mean_size": 9.9}, "RPBE against r²SCAN": {"on_each_member's_sign": {"agree": 53, "disagree": 0}, "on_each_pair's_order": {"agree": 1289, "disagree": 7, "too_close_to_tell": 82}, "mean_difference": -0.0391, "mean_absolute_difference_as_percent_of_the_mean_size": 1.8, "mean_absolute_difference_in_changes_between_members_as_percent_of_their_mean_size": 6.8}, "LAK against r²SCAN": {"on_each_member's_sign": {"agree": 49, "disagree": 0}, "on_each_pair's_order": {"agree": 1096, "disagree": 0, "too_close_to_tell": 80}, "mean_difference": 0.142, "mean_absolute_difference_as_percent_of_the_mean_size": 3.9, "mean_absolute_difference_in_changes_between_members_as_percent_of_their_mean_size": 3.8}}}]}